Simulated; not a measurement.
{"formula": "FeCr2Te4", "space_group": "C2/m", "property": "Bader charges", "method": {"name": "r²SCAN, with Bader's analysis of the density", "program": "our DFT code", "known_error": "In our tests on over 100 crystals, our DFT code's and VASP's mean charges of an element differed by 0.01 e in the median, and by about 0.3 e at most, in perchlorates, where our DFT code's match a calculation with all the electrons."}, "notes": ["Sites are numbered by element in the order of the structure's list, and are given only where an element's atoms differ by 0.05 e or more.", "A Bader charge is not an oxidation state: in a salt it's usually smaller, and in an alloy it also counts how the atoms share the space.", "Our own script averages the atoms' charges, and gives any maximum of the density on a bond between two like atoms of a non-metal or metalloid to those atoms.", "Electrons between the atoms, as in an electride, count as an atom's unless the density has a maximum there.", "The values leave out spin–orbit coupling.", "The remaining notes are on the crystal's structure and ground state.", "r²SCAN can give a metal moments that are too large, or that the real one lacks, and can choose the wrong order."], "values": {"mean_charges_e": {"Fe": 0.72, "Cr": 0.99, "Te": -0.67}, "charges_of_unlike_sites_e": {"Te1": -0.64, "Te2": -0.7}, "mean_basin_volumes_Å3": {"Fe": 13.1, "Cr": 12.4, "Te": 33.3}}, "structure": {"cell": {"a": 13.921, "b": 4.091, "c": 6.973, "beta": 120.54}, "sites": [["Fe", "2a", 0, 0, 0], ["Cr", "4i", 0.2518, 0, 0.2612], ["Te", "4i", 0.1256, 0, 0.4597], ["Te", "4i", 0.3718, 0, 0.0381]], "relaxed_in": "r²SCAN", "starting_structure": "a calculated one from the Materials Cloud three-dimensional crystals database, as copied in the data set Massive Atomic Diversity"}, "ground_state": {"method": "r²SCAN", "program": "our DFT code", "energy_above_hull_meV_per_atom": 52, "magnetic_order": "ferromagnetic"}, "run_times": {"this_property": ["Our DFT code, r²SCAN single point with Bader charges (7 atoms, 576 k-points, spin-polarised): 53 s on 16 vCPUs (AMD EPYC)."]}}